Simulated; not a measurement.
{"formula": "YPt2Ge2", "space_group": "P4/nmm", "property": "phonon-limited electrical resistivity", "method": {"name": "An attempt at harmonic phonons and their coupling to the electrons by linear response in r²SCAN, without spin–orbit coupling", "program": "dft", "known_error": "In our tests, several metals that have been made had an imaginary phonon in PBEsol, and of the 48 that didn't, three had one in r²SCAN."}, "values": {"resistivity_300K_microohm_cm": null}, "structure": {"origin_choice": 2, "cell": {"a": 4.289, "c": 10.019}, "sites": [["Y", "2c", 0.25, 0.25, 0.2496], ["Pt", "2a", 0.75, 0.25, 0], ["Pt", "2c", 0.25, 0.25, 0.6258], ["Ge", "2b", 0.75, 0.25, 0.5], ["Ge", "2c", 0.25, 0.25, 0.8674]], "relaxed_in": "r²SCAN", "starting_structure": "a calculated one from the Open Quantum Materials Database"}, "ground_state": {"method": "r²SCAN", "program": "dft", "energy_above_hull_meV_per_atom": 16, "magnetic_order": "none"}, "notes_on_the_results": {"notes": ["No value is given. In r²SCAN it has an imaginary harmonic phonon, of 4.5i meV at q = (0.25, 0.25, 0.5) in the reciprocal axes of the cell that is given. The crystal may distort, or be held by its atoms' own motion, or the functional may be wrong. A mode this small can also come from too few k-points. In that phonon, Pt has 71% of the atoms' mean square displacement and Ge 29%. That displacement is 100% in the plane of a and b. Of the mean square motion between Pt and its nearest neighbours (Ge), 12% is along the bonds and the rest across them. Spin–orbit coupling is left out, which may matter with Pt.", "The remaining notes are on the crystal's structure and ground state.", "The crystal lies 16 meV per atom above another structure of this formula, one built by analogy with a form of LaPt₂Ge₂, in space group P2_1/c."]}, "run_times": {"this_property": ["r²SCAN single point, 2 runs (10 atoms): 7 s (64 k-points) and 13 s (486 k-points) on 4 vCPUs (AMD EPYC).", "r²SCAN relaxation (10 atoms, 196 k-points, 2 steps): 12 s on 4 vCPUs (AMD EPYC).", "r²SCAN DFPT electron–phonon coupling with its ground state, Boltzmann resistivity and Eliashberg equations, stopped early after an imaginary phonon (10 atoms, 216 k-points, 8-point q-mesh): 76 s on 60 vCPUs (AMD EPYC).", "Together these used 78 vCPU-minutes."]}}